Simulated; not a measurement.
{"formula": "La3Ni3Al", "space_group": "Cmcm", "property": "relaxed structure and formation energy", "method": {"name": "r²SCAN", "program": "dft", "known_error": "On alloys and other crystals with few anions or none in our tests, it missed measured formation enthalpies by 0.05 eV per atom and volumes by 1.5% on average. Its competing phases and elements may have used any of our builds. Put on one zero, their energies agreed within 0.13 meV per atom in nine of ten, but about one magnetic run in fifty ended in another state."}, "notes": ["A learned potential took the relaxation's first steps, and DFT finished it. No distortion of lower symmetry was looked for, except any that an order of spins or orbitals brings, so the crystal may be unstable against one.", "The hull is built from a list of measured and predicted phases of these elements, in the same method. Most of those were relaxed by a learned potential and then loosely by DFT, which in a few left the potential's cell as it was.", "In our tests the cohesive energies of 22 transition metals missed by 0.4 eV per atom on average, and a compound carries its elements' errors in proportion.", "The states at the Fermi level are averaged over about 0.1 eV.", "A label such as La1 counts that element's sites, in the structure's order.", "The formation energy is relative to double hcp La, ferromagnetic fcc Ni and fcc Al.", "Our list of phases has no other structure of this formula, so none was compared."], "values": {"formation_energy_eV_per_atom": -0.365, "energy_above_hull_meV_per_atom": 14, "cohesive_energy_eV_per_atom": 4.56, "band_gap_eV": 0.0, "states_at_fermi_level_per_eV_per_atom": 0.8, "unenhanced_sommerfeld_coefficient_mJ_per_K2_per_mol_of_atoms": 1.9, "density_g_per_cm3": 6.84, "volume_Å3_per_atom": 21.5, "magnetic_order": "none", "dimensions_of_bonding": 3, "is_polar": false, "nearest_neighbours_Å": {"Ni–Al": 2.45, "Ni–Ni": 2.63, "La–Ni": 2.88}, "neighbours": {"La1": "7 Ni (2 at 2.88, 4 at 3.14 and 1 at 3.32 Å), 2 Al at 3.44 Å and 6 La (2 at 3.57 and 4 at 3.72 Å)", "La2": "6 Ni at 3.00 to 3.11 Å, 3 Al (1 at 3.30 and 2 at 3.46 Å) and 8 La at 3.57 to 4.09 Å", "Ni1": "2 Ni at 2.63 Å and 7 La (2 at 2.88, 4 at 3.00 and 1 at 3.32 Å)", "Ni2": "2 Al at 2.45 Å, 2 Ni at 2.63 and 2.72 Å and 6 La at 3.06 to 3.14 Å", "Al": "4 Ni at 2.45 Å and 8 La (2 at 3.30, 2 at 3.44 and 4 at 3.46 Å) [icosahedron]"}, "lowest_mixture_of_other_formulas": [{"formula": "LaNi", "space_group": "Cmcm", "share_of_atoms": 0.571, "formation_energy_eV_per_atom": -0.264, "structure_is_from": "the Materials Project"}, {"formula": "LaNiAl", "space_group": "C2/m", "share_of_atoms": 0.429, "formation_energy_eV_per_atom": -0.532, "structure_is_from": "OQMD"}], "energy_above_that_mixture_meV_per_atom": 14}, "structure": {"cell": {"a": 4.085, "b": 10.708, "c": 13.759}, "sites": [["La", "4c", 0, -0.0001, 0.25], ["La", "8f", 0, 0.2772, 0.1055], ["Ni", "4c", 0, 0.6895, 0.25], ["Ni", "8f", 0, 0.4334, 0.5842], ["Al", "4a", 0, 0, 0]], "relaxed_in": "r²SCAN", "before_relaxation": {"source": "a calculated one from the Alexandria database", "space_group": "Cmcm", "cell": {"a": 4.105, "b": 10.694, "c": 13.83}, "sites": [["La", "4c", 0, 0.0018, 0.25], ["La", "8f", 0, 0.2809, 0.1047], ["Ni", "4c", 0, 0.6943, 0.25], ["Ni", "8f", 0, 0.4313, 0.5861], ["Al", "4a", 0, 0, 0]]}}, "notes_on_the_results": {"notes": ["The relaxed crystal is itself among the listed phases, one from Alexandria.", "No lower state came from starting with parallel or opposed spins."]}, "run_times": {"relaxation_and_ground_state": ["The learned potential PET-OMat, first guess at the structure, which DFT may not use (14 atoms): 21 s on 4 vCPUs (Intel Xeon).", "r²SCAN single point, 17 runs: from 14 s (14 atoms, 120 k-points, light settings) to 2.0 min (14 atoms, 120 k-points, spin-polarised, light settings) on 4 vCPUs, summing to 18 min.", "r²SCAN single point, 3 runs (14 atoms, 120 k-points, spin-polarised, light settings): 10 to 53 s each on 16 vCPUs, summing to 86 s.", "r²SCAN relaxation (14 atoms, 180 k-points, 9 steps): 1.8 min on 4 vCPUs (AMD EPYC).", "r²SCAN single point with band energies (14 atoms, 180 k-points, bands at 147 k-points): 78 s on 4 vCPUs (AMD EPYC).", "Together these used 1.8 vCPU-hours."]}}